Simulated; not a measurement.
{"formula": "MnPtGa", "space_group": "P6_3/mmc", "property": "relaxed structure and ground state", "method": {"name": "PBE+D3", "program": "dft", "in_general": "The crystal is relaxed with density functional theory in a plane-wave PAW code, using PBE+D3, with spin. That is PBE, a GGA functional, with the D3(BJ) correction for dispersion forces. DFT starts from a learned potential's guess (PET-MAD or PET-OMat) where that lies near the starting structure, and from the starting structure too where the guess goes far. A few collinear magnetic orders are tried wherever a moment survives, and the relaxation keeps the starting symmetry unless such an order lowers it. All this is at 0 K, for perfectly ordered crystals, without zero-point energy, spin–orbit coupling or a Hubbard U."}, "caution": "Some of these results are doubtful; see the notes after them.", "structure": {"cell": {"a": 4.305, "c": 5.423}, "sites": [["Mn", "2a", 0, 0, 0], ["Pt", "2c", "1/3", "2/3", 0.25], ["Ga", "2d", "1/3", "2/3", 0.75]], "relaxed_in": "PBE+D3", "starting_structure": "a measured one from the Crystallography Open Database", "before_relaxation": {"space_group": "P6_3/mmc", "cell": {"a": 4.328, "c": 5.576}, "sites": [["Mn", "2a", 0, 0, 0], ["Pt", "2c", "1/3", "2/3", 0.25], ["Ga", "2d", "1/3", "2/3", 0.75]]}}, "values": {"volume_Å3_per_atom": 14.51, "density_g_per_cm3": 12.2, "formation_energy_eV_per_atom": -0.44, "band_gap_eV": 0.0, "magnetic_order": "antiferromagnetic", "net_spin_moment_μB_per_formula_unit": 0.0, "largest_atomic_spin_moment_μB": 3.47}, "measured": ["Measured at an unlisted temperature: a = 4.328 Å and c = 5.576 Å (Journal of the Less-Common Metals 99, 125, 1984; COD 1523336). The relaxed volume is 3.8% smaller."], "notes_on_the_results": {"notes": ["Relaxed MnPtGa: space group P6_3/mmc, 6 atoms in the primitive cell, 14.51 Å³ per atom, 12.20 g/cm³", "Neighbours: Mn has 2 Mn at 2.71 Å, 6 Pt at 2.83 Å and 6 Ga at 2.83 Å. Pt has 5 Ga (3 at 2.49 and 2 at 2.71 Å) and 6 Mn at 2.83 Å. Ga has 5 Pt (3 at 2.49 and 2 at 2.71 Å) and 6 Mn at 2.83 Å. The shortest Pt–Pt distance is 3.68 Å and Ga–Ga 3.68 Å.", "Formation energy: −0.440 eV per atom, from antiferromagnetic γ-Mn (space group I4/mmm, not its usual form), fcc Pt (space group Fm-3m) and α-Ga (space group Cmce).", "Magnetism: antiferromagnetic, with no net moment. Spins are opposed in half of the Mn–Mn pairs at 2.71 Å. The spins form (001) layers 2.7 Å apart, two up and two down. The moments within atomic spheres, whose radii are about 0.4 of each atom's shortest bond and so grow with it, are Mn ±3.47; Pt ±0.11 and 0.00; Ga ±0.05 and 0.00 μB.", "This is the lowest state found from six collinear starts. On the structure relaxed from parallel spins, rougher runs with fewer k-points give the states these energies in meV per Mn, by the share of Mn–Mn pairs that are opposed: this order (half at 2.68 Å and none at 4.31 Å), −9.2; all at 2.68 Å and none at 4.31 Å, −1.6; parallel, 0; none at 2.68 Å and 2/3 at 4.31 Å, +52. With each relaxed and with the full k-points, this state lies 13.7 meV per Mn below parallel spins. The list leaves out further states, from +63 up.", "This order shifts atoms by up to 0.01 Å, which is averaged out in the structure above.", "Band gap (PBE+D3): none, so it is a metal. The density of states at the Fermi level, averaged over about 0.1 eV, is 0.60 per eV per atom."]}, "run_times": {"this_calculation": ["PBE+D3 single point, 13 runs (spin-polarised): from 4 s (6 atoms, 108 k-points) to 73 s (12 atoms, 256 k-points, light settings) on 4 vCPUs, summing to 3.6 min.", "PBE+D3 relaxation, 2 runs (6 atoms, 567 k-points, spin-polarised): 10 s (7 steps) and 11 s (5 steps) on 4 vCPUs (AMD EPYC).", "PBE+D3 relaxation, 3 runs (spin-polarised): from 11 s (6 atoms, 1,440 k-points, 4 steps) to 18 s (12 atoms, 224 k-points, 5 steps) on 16 vCPUs (Intel Xeon), summing to 44 s.", "PBE+D3 single point with band energies (12 atoms, 720 k-points, bands at 120 k-points, spin-polarised): 16 s on 16 vCPUs (AMD EPYC).", "s-dftd3, D3 dispersion energies at several volumes (6 atoms): 1 s on 4 vCPUs (AMD EPYC).", "Together these used 32 vCPU-minutes."]}}